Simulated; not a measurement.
{"formula": "Cr4GaC2As", "space_group": "P-6m2", "property": "plasma frequency and Fermi velocity", "method": {"name": "r²SCAN", "program": "The DFT code and BoltzTraP2 26.3.1", "known_error": "In our tests on 28 metals, its plasma frequencies missed the measured ones by 13% in the median and were mostly too high, most of all in the magnets Fe and FeSn, at 1.7 and 2.6 times the measured."}, "notes": ["BoltzTraP2 interpolated the bands from 192 irreducible k-points. The sums over the Fermi surface are at 300 K, without spin–orbit coupling. The plasma frequency is Drude's, unscreened. All electrons are taken to have one mean free path λ, which isn't calculated. Correlations that make electrons heavier are left out.", "These are the figures of the magnetic order that is given, and can change much with that order.", "The remaining notes are on the crystal's structure and ground state.", "r²SCAN puts the magnetic metals Cr, Fe and Co too low in energy beside many of their compounds, so one that has been made can seem unstable, most of all where that element is among its competing phases.", "r²SCAN can give a metal moments that are too large, or that the real one lacks, and can choose the wrong order."], "values": {"plasma_frequency_eV": 2.57, "rms_fermi_velocity_1e5_m_per_s": 2.88, "resistivity_times_mean_free_path_1e-16_ohm_m2": 23.7, "lowest_plasma_frequency_eV": 2.13, "highest_plasma_frequency_eV": 2.76, "resistivity_times_mean_free_path_along_best_axis_1e-16_ohm_m2": 20.0, "resistivity_times_mean_free_path_along_worst_axis_1e-16_ohm_m2": 37.6, "spin_polarisation_of_current_percent": 80}, "structure": {"cell": {"a": 3.055, "c": 11.832}, "sites": [["Cr", "2g", 0, 0, 0.3455], ["Cr", "2h", "1/3", "2/3", 0.1742], ["Ga", "1a", 0, 0, 0], ["C", "2i", "2/3", "1/3", 0.2581], ["As", "1d", "1/3", "2/3", 0.5]], "relaxed_in": "r²SCAN", "starting_structure": "a calculated one from the Open Quantum Materials Database"}, "ground_state": {"method": "r²SCAN", "program": "dft", "energy_above_hull_meV_per_atom": 54, "magnetic_order": "ferrimagnetic"}, "notes_on_the_results": {"notes": ["The plasma frequency is 2.76 eV in the ab plane and 2.13 along c, with a root mean square of 2.57.", "The resistivity times λ is 20.0 × 10⁻¹⁶ Ω m² in the ab plane and 37.6 along c, with a harmonic mean of 23.7.", "The mean plasma frequency is 2.44 eV for the majority spin and 0.81 eV for the minority spin, which add in squares. In these sums the two spins have 0.32 and 0.05 states per eV and atom, with root-mean-square velocities of 2.94 and 2.48 × 10⁵ m/s. With one relaxation time, the current's spin polarisation is 80%, in favour of the majority spin."]}, "run_times": {"this_property": ["r²SCAN single point with band energies, 3 runs (8 atoms, 1,280 k-points, spin-polarised): from 8 s (bands at 81 k-points) to 23 s (bands at 320 k-points) on 16 vCPUs (AMD EPYC), summing to 51 s.", "BoltzTraP2, band interpolation and Boltzmann transport, 2 runs (8 atoms, 11 bands): 7 s (81 irreducible k-points) and 7 s (192 irreducible k-points) on 4 vCPUs (AMD EPYC).", "Together these used 15 vCPU-minutes."]}}